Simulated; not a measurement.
{"formula": "LaIrSbO6", "space_group": "P312", "property": "relaxed structure and formation energy", "method": {"name": "r²SCAN", "program": "Our DFT code, and our DFT code for spin–orbit coupling, in r²SCAN's locally collinear form", "known_error": "On oxides and halides in our tests, it missed measured formation enthalpies by 0.07 eV per atom and volumes by 1% on average. Its competing phases and elements may have used any of our builds. Put on one zero, their energies agreed within 0.13 meV per atom in nine of ten, but about one magnetic run in fifty ended in another state."}, "notes": ["A learned potential took the relaxation's first steps, and DFT finished it. No distortion of lower symmetry was looked for, except any that an order of spins or orbitals brings, so the crystal may be unstable against one.", "The values with spin–orbit coupling rest on a further run, with no atom moved and the spins started along c. All the others leave it out. In our tests on six compounds, our DFT code and VASP differed by 0.01 eV per atom on average in the coupling's effect on the formation energy.", "The hull is built from a list of measured and predicted phases of these elements, in the same method. Most of those were relaxed by a learned potential and then loosely by DFT, which in a few left the potential's cell as it was.", "In our tests the cohesive energies of 22 transition metals missed by 0.4 eV per atom on average, and a compound carries its elements' errors in proportion.", "The formation energy is relative to double hcp La, fcc Ir, rhombohedral Sb and O₂ molecules.", "Our list of phases has no other structure of this formula, so none was compared.", "The magnetic orders were compared without spin–orbit coupling, which is strong on Ir, and can change which is lowest.", "r²SCAN can choose the wrong magnetic order, or give one to a crystal that really has none."], "caution": "Some of these results are doubtful; see the notes after them.", "structure": {"cell": {"a": 5.294, "c": 5.181}, "sites": [["La", "1a", 0, 0, 0], ["Ir", "1d", "1/3", "2/3", 0.5], ["Sb", "1f", "2/3", "1/3", 0.5], ["O", "6l", -0.0009, 0.3649, 0.2903]], "relaxed_in": "r²SCAN", "before_relaxation": {"source": "a calculated one, made by putting other elements into a structure from the Materials Project or the Crystallography Open Database and relaxing it with the learned potential PET-OMat", "space_group": "P312", "cell": {"a": 5.346, "c": 5.197}, "sites": [["La", "1a", 0, 0, 0], ["Ir", "1d", "1/3", "2/3", 0.5], ["Sb", "1f", "2/3", "1/3", 0.5], ["O", "6l", 0.0031, 0.3644, 0.2887]]}}, "values": {"formation_energy_eV_per_atom": -1.976, "energy_above_hull_meV_per_atom": 61, "cohesive_energy_eV_per_atom": 5.38, "band_gap_eV": 0.29, "gap_is_direct": false, "least_direct_gap_eV": 0.39, "density_g_per_cm3": 7.25, "volume_Å3_per_atom": 13.97, "magnetic_order": "ferromagnetic", "kind_of_order_is_decided_in_this_method": false, "net_moment_μB_per_formula_unit": 1.0, "formation_energy_with_spin_orbit_eV_per_atom": -1.989, "band_gap_with_spin_orbit_eV": 0.35, "dimensions_of_bonding": 3, "is_polar": false, "nearest_neighbours_Å": {"Sb–O": 2.0, "Ir–O": 2.01, "La–O": 2.45}, "neighbours": {"La": "6 O at 2.45 Å [LaO₆ octahedron, angles 86 to 94°]", "Ir": "6 O at 2.01 Å [IrO₆ octahedron, angles 81 to 94°]", "Sb": "6 O at 2.00 Å [SbO₆ octahedron, angles 81 to 93°]", "O": "1 Sb at 2.00 Å, 1 Ir at 2.01 Å (Sb–O–Ir 99°) and 1 La at 2.45 Å"}, "shortest_distances_of_other_pairs_Å": {"Ir–Sb": 3.06}, "lowest_mixture_of_other_formulas": [{"formula": "LaSbO4", "space_group": "P2_1/c", "share_of_atoms": 0.667, "formation_energy_eV_per_atom": -2.58, "structure_is_from": "the Materials Project"}, {"formula": "IrO2", "space_group": "P4_2/mnm", "share_of_atoms": 0.333, "formation_energy_eV_per_atom": -0.949, "structure_is_from": "the Materials Project"}], "energy_above_that_mixture_meV_per_atom": 61}, "notes_on_the_results": {"notes": ["Another state ties with parallel spins, which are shown by convention.", "Through its 6 O, La shares corners with 6 Ir and 6 Sb. Through its 6 O, Ir shares edges with 3 Sb, and corners with 6 La. Through its 6 O, Sb shares edges with 3 Ir, and corners with 6 La.", "The magnetic order is undecided, since the lowest states are too close to rank with confidence.", "A distortion to a lower symmetry strains the crystal by up to 1.3% and shifts atoms by up to 0.04 Å, which is averaged out in the structure that is given. Before that averaging, Ir has 6 O (2 at 1.96, 2 at 2.03 and 2 at 2.04 Å).", "The band gap is indirect, from M to Γ. Both edges of the gap belong to the minority spin. The least direct gap within one spin lies at M.", "Spin–orbit coupling changes the gap by at most a third, and on average narrows the direct gaps by under a third of the least one, so the bands are taken not to be inverted by it.", "Without a U, the gap in r²SCAN of a compound with moments on an open d shell can be several times too narrow.", "Spin–orbit coupling takes its largest spin moment from 0.47 to 0.26 μB.", "The two runs' gaps are 0.35 eV with the coupling and 0.31 eV without it. The gap with the coupling is given as it stands, so its difference from the ground state's own gap includes the change of PAW data. The spins' common axis was held where it started, and another may be lower in energy.", "With spin–orbit coupling, Ir's spin density can point many ways within each atom, and r²SCAN has no unique form for that. The run with it takes the locally collinear form, which follows the spin's direction at each point. The gap and Ir's spin can depend strongly on that choice, and on the code. The projected form, which is our DFT code's default and takes only the spin along one axis, tends to give narrower gaps, and the multicollinear form wider ones. None is known to be the most accurate. We haven't tested this form's energies or densities of states against another code."]}, "run_times": {"relaxation_and_ground_state": ["The learned potential PET-MAD, first guess at the structure, which DFT may not use (9 atoms): 25 s on 4 vCPUs (AMD EPYC).", "Our DFT code, r²SCAN single point, 12 runs: from 8 s (9 atoms, 150 k-points, light settings) to 1.9 min (9 atoms, 10×10×10 k-mesh, spin-polarised) on 4 vCPUs, summing to 6.1 min.", "Our DFT code, r²SCAN relaxation, 4 runs (spin-polarised): from 36 s (9 atoms, 7×7×7 k-mesh, 5 steps) to 3.2 min (9 atoms, 300 k-points, 10 steps) on 4 vCPUs, summing to 6.0 min.", "Our DFT code, r²SCAN single point, 8 runs (spin-polarised, light settings): from 9 s (18 atoms, 80 k-points) to 41 s (36 atoms, 48 k-points) on 16 vCPUs (AMD EPYC), summing to 2.8 min.", "Our DFT code, r²SCAN single point, 4 runs (9 atoms, spin-polarised, light settings): from 20 s (160 k-points) to 24 s (144 k-points) on 4 vCPUs (AMD EPYC), summing to 87 s.", "Our DFT code, r²SCAN single point with band energies, 2 runs (9 atoms, 300 k-points, spin-polarised): 49 s (bands at 29 k-points) and 1.8 min (bands at 272 k-points) on 4 vCPUs (Intel Xeon Platinum 8488C).", "Our DFT code, r²SCAN single point with band energies (9 atoms, 90 k-points, bands at 16 k-points, spin-polarised): 67 s on 4 vCPUs (Intel Xeon).", "Our DFT code, r²SCAN+SOC single point with band energies (9 atoms, 90 k-points, bands at 16 k-points, with a search for the band edges over many further k-points): 3.0 min on 4 vCPUs (Intel Xeon).", "Together these used 2.1 vCPU-hours."]}}